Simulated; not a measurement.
{"material": "amorphous Al₅₆Zr₂₆Hf₁₈ oxide", "nominal_atomic_percent": {"Al": 20.59, "Hf": 6.62, "O": 63.24, "Zr": 9.56}, "how_its_cells_were_made": "The learned potential PET-MAD-S 1.6 cooled 6 melts of about 99 atoms (starting temperature 3700 to 4300 K) at 82 to 94 K/ps, with its pressure corrected to DFT's, to 45% of their starting temperature, and then to 300 K in a few ps. VASP, in r²SCAN+rVV10 without spin, then relaxed each glass's atoms and volume at 0 K. Springs kept the hot anions from pairing. So fast a quench leaves more disorder than a real glass has, and the composition may really crystallise or unmix.", "cells": 6, "density": {"method": "The volume that VASP's r²SCAN+rVV10 gave after the learned potential's quench.", "known_error": "It was 4% from the measured density (root mean square) in 45 oxide glasses and dense films.", "g_per_cm3": 5.18}, "thermal_conductivity": {"method": "Calculated by the harmonic theory of Allen and Feldman, in r²SCAN+rVV10 without spin, by our plane-wave PAW DFT code. That relaxed each cell's atoms again at its volume, to 0.003 eV/Å, and found its force constants by perturbation theory, at 500 eV and Γ. They were interpolated to 4×4×4 wavevectors, with the long-ranged forces of the Born charges. A mode's diffusivity sums its couplings to the others by the heat flux, and we gave that sum's delta function a Gaussian's standard deviation of 1.3 to 1.4 meV, which is four spacings of the lower half of the modes. The modes have Bose–Einstein statistics, and the structure is frozen at every temperature. Anharmonicity, the long free paths of sound waves, any electrons' heat and a film's interfaces are left out.", "known_error": "It usually reads low, and it failed its check on films. For about 55 bulk oxide glasses at room temperature, it gave a median 0.8 of the measured value, and 0.65 to 1.1 for eight in ten. About a quarter of those were measured as diffusivities, which we multiplied by our own heat capacities. For 19 oxide and nitride films the median was 0.8 too, but that range was 0.5 to 1.6, and it predicted the changes between one laboratory's films no better than assuming none. In–Zn and In–Ga–Zn oxides read 0.45 to 0.75, and no oxide of Hf or Zr could be checked. Other temperatures are nearly unchecked, and the cold values can be much lower still, as Si₃N₄'s was at 100 K.", "numerical_tests": "In tests on three to fourteen oxide cells each, other k-points, a higher cutoff or HSE06 moved the value at 300 K by under 2%. Twice the atoms moved Al₂O₃'s by 2%, and SiO₂'s by −1 ± 8%. VASP's force constants, with our own sum, agreed within 3% in two cells.", "cautions": ["Some of these results are doubtful; see the notes after them."], "at_300_k_w_per_m_k": 1.03, "its_standard_error_over_the_cells": 0.01, "by_cell_at_300_k_w_per_m_k": {"1": 1.06, "2": 1.01, "3": 0.99, "4": 0.989, "5": 1.08, "6": 1.04}, "thermal_diffusivity_at_300_k_mm2_per_s": 0.412, "by_temperature_w_per_m_k": {"100 K": 0.422, "150 K": 0.639, "200 K": 0.808, "250 K": 0.934, "300 K": 1.03, "400 K": 1.15, "500 K": 1.21, "600 K": 1.25}, "notes_on_the_results": {"cautions": ["In cells 4 and 6, some interpolated modes away from Γ are imaginary, and are left out."]}}, "minimum_thermal_conductivity": {"method": "Cahill and Pohl's formula, for comparison, with the speeds of sound from Voigt's averages of VASP's r²SCAN+rVV10 elastic constants. For those a learned potential proposed how the ions follow a strain.", "known_error": "For about 75 oxides and nitrides, the value at 300 K was a median 1.0 times the measured one, and 0.7 to 1.6 for eight in ten. Such cells' Young's moduli average about a fifth under the measured ones, so the speeds are probably a tenth low.", "longitudinal_and_transverse_speeds_km_per_s": [6.13, 3.25], "at_300_k_w_per_m_k": 1.2, "at_high_temperature_w_per_m_k": 1.4}, "thermodynamics": {"method": "Our harmonic sums over the same r²SCAN+rVV10 modes of our DFT code, at constant volume.", "known_error": "They weren't checked against measurements. They leave out anharmonicity, expansion, the glass transition and the configurational entropy.", "heat_capacity_j_per_g_k": {"100 K": 0.164, "150 K": 0.269, "200 K": 0.358, "250 K": 0.428, "300 K": 0.481, "400 K": 0.552, "500 K": 0.594, "600 K": 0.62}, "vibrational_entropy_at_300_k_j_per_k_and_mole_of_atoms": 16.1, "zero_point_energy_mev_per_atom": 79.9}, "vibrations": {"method": "Our sums over the same harmonic r²SCAN+rVV10 modes and Allen–Feldman diffusivities of our DFT code, with the cells pooled. A participation ratio is 1 where all atoms share a mode's energy equally.", "known_error": "They weren't checked against measurements. In four cells of various glasses, VASP's wavenumbers agreed within about 5 cm⁻¹ (root mean square). So small a cell describes the lowest band poorly, and overstates a localised mode's participation ratio.", "columns": ["per cent of the modes", "their mean diffusivity in mm²/s", "per cent of the conductivity at 300 K", "their mean participation ratio at Γ", "per cent of the infrared intensity at Γ, by the Born charges of every cell"], "by_wavenumber_per_cm": {"0 to 100": [5.2, 0.71, 12.6, 0.18, 0.7], "100 to 200": [13.8, 0.463, 21.3, 0.31, 3.4], "200 to 300": [15.3, 0.436, 20.7, 0.44, 11.0], "300 to 400": [14.6, 0.403, 16.3, 0.45, 16.1], "400 to 500": [14.0, 0.369, 12.4, 0.41, 19.7], "500 to 600": [11.8, 0.316, 7.6, 0.38, 16.2], "600 to 700": [9.4, 0.295, 4.6, 0.32, 15.5], "700 to 800": [8.2, 0.269, 2.9, 0.26, 8.8], "800 to 900": [5.7, 0.237, 1.4, 0.17, 6.5], "900 to 1000": [1.7, 0.142, 0.2, 0.05, 2.0], "1000 to 1100": [0.1, 0.064, 0.0, 0.02, 0.3]}}, "dielectric_response": {"method": "Perturbation theory in r²SCAN+rVV10 by our DFT code, on a shifted 2×2×2 mesh, with the ions' part from the harmonic modes at Γ. One soft mode can dominate that part in a cell, so these are medians over every cell.", "known_error": "These weren't themselves checked against measurements. In 356 oxide cells both constants were a median 2% above those of a method in VASP, whose static constant erred by about 25% against measured oxides. That one was 1.6 to 1.8 times too high for five of nine films with much La or Zr, and only 0.4 to 0.6 of the four highest measured constants, those of Nb₂O₅, SrTa₂O₆, LaLuO₃ and a bismuth borate.", "electronic_dielectric_constant": 3.69, "static_dielectric_constant": 14.8, "mean_born_charges_e": {"Al": 2.94, "Hf": 4.7, "O": -2.19, "Zr": 4.85}}, "run_times": ["r²SCAN+rVV10 relaxation, perturbation theory with a field and Allen–Feldman sums in our DFT code, 6 runs (98 to 103 atoms): 435 to 517 s each on 16 vCPUs (AMD EPYC)."]}